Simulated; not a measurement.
{"formula": "PuIr2", "space_group": "Fd-3m", "property": "electric field gradients and quadrupole couplings", "method": {"name": "r²SCAN", "program": "dft", "known_error": "These runs use the DFT code's usual PAW data, as the ground state did."}, "notes": ["The gradients are for atoms at rest. Vzz is the tensor's principal value of largest size. A coupling is the size of eQVzz/h, for the isotope's tabulated quadrupole moment Q (Stone, IAEA, INDC(NDS)-0833, 2021).", "Spin–orbit coupling is left out, which can move the gradients at and beside Pu and Ir. In our tests it moved some heavy elements' by next to nothing, and Bi's in Bi₂Se₃ by over half.", "The remaining notes are on the crystal's structure and ground state.", "A partly filled 5f shell has several states in r²SCAN, and a calculation can end in one that is up to 0.1 eV per atom above the lowest, with another gap and another ranking of the magnetic orders. In our tests, r²SCAN's volumes for metals with moments on plutonium ran from 6% too small to 10% too large.", "The ground state's moments on plutonium are the spins alone, without the orbital moments that spin–orbit coupling brings. The real moments on plutonium, and their order, may be quite different, and in many such metals they vanish.", "DFT can miss strong correlation in the 5f bands of plutonium, so the real states at the Fermi level may be quite different.", "r²SCAN can give a metal moments that are too large, or that the real one lacks, and can choose the wrong order."], "caution": "The crystal's structure or ground state is in some doubt; see the notes after the results.", "values": {"sites": {"Pu": {"Vzz_1e21_V_per_m2": null}, "Ir": {"Vzz_1e21_V_per_m2": -24.8, "asymmetry": 0.0, "Vzz_axis": "along ⟨111⟩", "isotope": "191Ir", "quadrupole_coupling_size_MHz": 489, "highest_NQR_line_MHz": 245}}}, "structure": {"origin_choice": 2, "cell": {"a": 7.562}, "sites": [["Pu", "8a", 0.125, 0.125, 0.125], ["Ir", "16d", 0.5, 0.5, 0.5]], "relaxed_in": "r²SCAN", "starting_structure": "a measured one from the Crystallography Open Database"}, "ground_state": {"method": "r²SCAN", "program": "dft", "energy_above_hull_meV_per_atom": 0, "magnetic_order": "antiferromagnetic"}, "notes_on_the_results": {"notes": ["In 10²¹ V/m², Vzz comes out as +12.1 (asymmetry 0.00) at Pu. That isn't given as a value, since the f shell may be partly filled, and this calculation can't be relied on for which of its orbitals are filled.", "Among the atoms of Ir, Vzz lies along 4 different directions.", "By Löwdin's projections in the DFT code, Ir's d orbitals hold 7.88 electrons, and dxy + dx²−y² − (dxz + dyz)/2 − dz² is +0.20, with z along the axis of Vzz. These counts move charge from anions to cations, so they compare only between sites with like neighbours, and to about 0.03 electron. A positive imbalance makes Vzz more positive, but uneven p orbitals, which aren't counted, often outweigh it.", "The gradient at Ir is less sure than the known error says.", "The gradients are those of the magnetic state, whose order, uneven filling of the orbitals or slight distortion can give a site a gradient or an asymmetry that the structure's symmetry forbids. Where it makes a site's atoms differ, the largest is given. Vzz runs from −24.8 to −23.2 at Ir. An NQR line leaves out the hyperfine field of that order, which would split it.", "The remaining notes are on the crystal's structure and ground state.", "In its magnetic order, a distortion strains the crystal by up to 0.6%, which is averaged out in the structure that is given."]}, "run_times": {"this_property": ["r²SCAN single point with electric field gradients (12 atoms, 864 k-points, spin-polarised): 2.3 min on 16 vCPUs (Intel Xeon).", "r²SCAN single point with electric field gradients on a coarser k-mesh as a check (12 atoms, 500 k-points, spin-polarised): 5.0 min on 4 vCPUs (Intel Xeon).", "r²SCAN single point (12 atoms, 500 k-points, spin-polarised): 46 s on 16 vCPUs (AMD EPYC).", "Together these used 69 vCPU-minutes."]}}